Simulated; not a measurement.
{"formula": "SrBiVO5", "space_group": "P-1", "property": "lattice thermal conductivity", "of": {"temperature_K": 300}, "method": {"name": "the phonons' Boltzmann equation with three-phonon, four-phonon and isotope scattering, and wave-like tunnelling between branches, on forces from r²SCAN", "program": "The DFT code, phono3py 4.13 and FourPhonon 1.3, with our own scripts for the force constants", "known_error": "In our test of r²SCAN near 300 K on 44 crystals that are bonded in three dimensions, it lay typically 13% above single crystals' measured values and 50% above polycrystals', and one in ten was off by a factor of 2."}, "notes": ["The crystal is taken as perfectly ordered, and any mixing of its elements on one kind of site, as in a solid solution, would usually lower the conductivity, and greatly if their masses differ widely.", "The conductivity is a mean over directions, for the perfect lattice as it is at 0 K, whether or not that survives to this temperature.", "The force constants were fitted to the forces in 142 randomly displaced supercells, with Born charges found by perturbation theory with r²SCAN.", "The strongest bonds set the cubic forces' share, which says little of a loosely held atom.", "The carriers' medians are weighted by the heat that each mode carries, and that of the free path needn't be the product of the other two. These medians follow whichever modes still carry the heat, so more scattering can raise them.", "Branches are counted from the lowest at each wavevector.", "The phonons' mesh has 441 wavevectors, and a listed mode's share of the heat is that of all its equivalent wavevectors together. The modes nearest Γ also stand for the longer waves that the mesh misses, so their shares, and those of the lowest frequencies, depend on the mesh.", "Tunnelling between branches is in the conductivity, and is left out of the shares of the heat and of the medians.", "Wavevectors q are in the reciprocal axes of the conventional cell.", "The vibrations are calculated without spin–orbit coupling, which can shift them with such heavy atoms."], "structure": {"cell": {"a": 5.826, "b": 7.067, "c": 7.164, "alpha": 105.28, "beta": 111.26, "gamma": 99.52}, "sites": [["Sr", "2i", 0.1853, 0.1131, 0.326], ["Bi", "2i", 0.4112, 0.7475, 0.9697], ["V", "2i", 0.1801, 0.6568, 0.3711], ["O", "2i", 0.0464, 0.4059, 0.2026], ["O", "2i", 0.0482, 0.2255, 0.6301], ["O", "2i", 0.2596, 0.9976, 0.9698], ["O", "2i", 0.3714, 0.6718, 0.6255], ["O", "2i", 0.3863, 0.8029, 0.3047]], "relaxed_in": "r²SCAN", "starting_structure": "a calculated one from the Open Quantum Materials Database"}, "values": {"conductivity_W_per_m_K": 2.6, "conductivity_by_axis_W_per_m_K": {"a": 2.7, "b": 2.2, "c": 2.7}, "principal_conductivities_W_per_m_K": [1.9, 2.6, 3.1], "isotopically_pure_conductivity_W_per_m_K": 2.6, "conductivity_in_100_nm_grains_W_per_m_K": 2.0, "conductivity_by_axis_within_one_100_nm_grain_W_per_m_K": {"a": 2.0, "b": 1.7, "c": 2.2}, "frequency_below_which_heat_is_carried_in_100_nm_grains_cm-1": {"50%": 46, "90%": 316}, "percent_of_heat_by_the_lowest_three_branches_in_100_nm_grains": 72, "lattice_thermal_diffusivity_mm2_per_s": 1.2, "isochoric_heat_capacity_MJ_per_m3_K": 2.05, "heat_carriers": {"median_free_path_nm": 24, "median_speed_km_per_s": 2.3, "median_lifetime_ps": 9.8, "percent_of_heat_capacity_that_carries_half_the_heat": 0.94}, "frequency_below_which_heat_is_carried_cm-1": {"50%": 38, "90%": 218}, "percent_of_heat_by_frequency_cm-1": {"0 to 50": 66, "50 to 100": 18, "100 to 150": 4, "150 to 200": 2, "200 to 250": 2, "250 to 300": 1, "300 to 350": 1, "350 to 400": 1, "400 to 450": 1, "over 450": 5}, "percent_of_heat_by_branch": {"1": 28, "2": 31, "3": 19, "4": 1, "5": 1, "6": 1, "7 to 48": 18}, "modes_that_carry_the_most_heat": [{"branch": 2, "at": "q = (1/9, 0, 0)", "equivalent_wavevectors": 2, "frequency_cm-1": 18, "speed_km_per_s": 2.4, "lifetime_ps": 78, "percent_of_heat": 2.6}, {"branch": 2, "at": "q = (1/9, 0, −1/7)", "equivalent_wavevectors": 2, "frequency_cm-1": 18, "speed_km_per_s": 2.5, "lifetime_ps": 62, "percent_of_heat": 2.2}, {"branch": 2, "at": "q = (0, 0, 1/7)", "equivalent_wavevectors": 2, "frequency_cm-1": 22, "speed_km_per_s": 3.7, "lifetime_ps": 28, "percent_of_heat": 2.1}, {"branch": 3, "at": "q = (0, 1/7, 0)", "equivalent_wavevectors": 2, "frequency_cm-1": 29, "speed_km_per_s": 3.8, "lifetime_ps": 23, "percent_of_heat": 2.0}, {"branch": 1, "at": "q = (0, 1/7, 0)", "equivalent_wavevectors": 2, "frequency_cm-1": 13, "speed_km_per_s": 2.1, "lifetime_ps": 70, "percent_of_heat": 1.9}, {"branch": 3, "at": "q = (1/9, 0, 0)", "equivalent_wavevectors": 2, "frequency_cm-1": 29, "speed_km_per_s": 4.1, "lifetime_ps": 18, "percent_of_heat": 1.6}, {"branch": 2, "at": "q = (0, 1/7, 0)", "equivalent_wavevectors": 2, "frequency_cm-1": 20, "speed_km_per_s": 2.6, "lifetime_ps": 39, "percent_of_heat": 1.6}, {"branch": 3, "at": "q = (0, 1/7, −1/7)", "equivalent_wavevectors": 2, "frequency_cm-1": 32, "speed_km_per_s": 3.6, "lifetime_ps": 18, "percent_of_heat": 1.4}], "heat_capacity_weighted_anharmonic_linewidth_percent_of_frequency": 3.3, "cubic_forces_at_classical_thermal_displacements_percent_of_harmonic": 15, "four_phonon_percent_of_heat_carrying_phonons_scattering": 11, "tunnelling_percent_of_conductivity": 11}, "ground_state": {"method": "r²SCAN", "program": "dft", "energy_above_hull_meV_per_atom": 0, "magnetic_order": "none"}, "notes_on_the_results": {"notes": ["The direction of the lowest principal value lies 30° from b.", "The conductivity would be 11% higher without four-phonon scattering, and unchanged in the relaxation-time approximation.", "Our own correction for the longest sound waves, which phono3py's mesh samples poorly, gives 13% of the conductivity.", "The grains' walls are taken to scatter every phonon. The conductivity in grains includes 0.28 W/(m K) of tunnelling, which was calculated again with the walls' scattering added to the modes' widths. The values by axis within one grain include tunnelling.", "Tunnelling isn't calculated again for the mean values without four-phonon scattering and with one isotope of each element, but is held at 0.28 W/(m K).", "By the fitted force constants, the lowest optical mode at Γ is 71 cm⁻¹, with 58% of its kinetic energy on Bi, 20% on Sr and 13% on O; and the lowest mode of the waves that double the cell, at q = (0, 1/2, 0), is 28 cm⁻¹, moving the atoms mostly along c, with 55% of its kinetic energy on Bi, 22% on Sr and 14% on O. Under 40 cm⁻¹ the fit can be off by tens of cm⁻¹, and can hide a weak instability. A mode can be low because its atoms are heavy, so these shares needn't show which atom is held most loosely.", "A separate calculation of its harmonic spectrum, by frozen waves, found no imaginary mode at its own wavevectors.", "The remaining notes are on the crystal's structure and ground state.", "Without spin–orbit coupling, a wide gap in r²SCAN of an oxide of Bi is typically within about 10% of the measured edge of absorption."]}, "run_times": {"this_property": ["Drawing of randomly displaced supercells: 3 s on 4 vCPUs (AMD EPYC).", "r²SCAN single point, 120 runs: from 6 s (48 atoms, 2×2×2 k-mesh) to 27 s (80 atoms, 2×2×2 k-mesh) on 16 vCPUs, summing to 27 min.", "r²SCAN single point, 26 runs: from 16 s (48 atoms, 4 k-points) to 28 s (80 atoms, 2 k-points) on 4 vCPUs (AMD EPYC), summing to 9.1 min.", "r²SCAN DFPT permittivity and Born charges with their ground state (16 atoms, 36 k-points, further k-points of its own for the field's response): 15 s on 16 vCPUs (AMD EPYC).", "phono3py and FourPhonon, phonon Boltzmann transport with three-phonon scattering and randomly sampled four-phonon processes, after a fit of force constants to given forces (16 atoms, 441 three-phonon q-points): 9.7 min on 16 vCPUs (Intel Xeon).", "Together these used 10 vCPU-hours."]}}